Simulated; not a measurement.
{"formula": "Cs2SnI4Br2", "space_group": "C2/m", "property": "refractive index and optical absorption", "method": {"name": "r²SCAN+rVV10 by independent particles, moved to HSE06's gap, without excitons, local fields, phonons or spin–orbit coupling", "program": "dft", "known_error": "In our tests on 54 crystals with direct gaps over 1.2 eV, it missed the refractive index measured below the gap by 3% on average, while Abbe numbers were about a quarter too high, and absorption near the edge was often only half the measured."}, "notes": ["The onsets share the error of HSE06's gap. In our tests on 31 oxides and halides of Zn, Cd, Ga, In, Ge, Sn or Sb, HSE06's gap was nearly always narrower than the measured one, by 0.55 eV on average."], "caution": "Some of these results are doubtful; see the notes after them.", "values": {"refractive_index_at_long_wavelengths": 2.08, "electronic_permittivity": 4.32, "refractive_index_at_589_nm": 2.2, "refractive_index_at_589_nm_by_polarisation": {"perpendicular to the bc plane": 2.1, "along b": 2.24, "along c": 2.24}, "birefringence_at_long_wavelengths": 0.123, "birefringence_at_589_nm": 0.145, "abbe_number": null, "onset_of_direct_absorption_at_1_per_μm_eV": 1.6, "onset_above_band_gap_eV": 0.58, "onset_of_direct_absorption_at_10_per_μm_eV": 4.84, "direct_absorption_at_589_nm_per_μm": 5.1, "efficiency_of_an_ideal_solar_cell_0.5_μm_thick_by_direct_absorption_percent": 16.7}, "structure": {"cell": {"a": 13.805, "b": 8.098, "c": 8.124, "beta": 126.07}, "sites": [["Cs", "4i", 0.2497, 0, 0.7597], ["Sn", "2a", 0, 0, 0], ["I", "8j", 0.0076, 0.2497, 0.2567], ["Br", "4i", 0.2372, 0, 0.2238]], "relaxed_in": "r²SCAN+rVV10", "starting_structure": "a calculated one from the Alexandria database"}, "ground_state": {"method": "r²SCAN+rVV10", "program": "dft", "energy_above_hull_meV_per_atom": 9, "magnetic_order": "none"}, "notes_on_the_results": {"notes": ["Every transition is moved up by 0.53 eV, which makes the least direct gap 1.02 eV, as in HSE06. That is also its band gap.", "The transition across r²SCAN+rVV10's least direct gap, at Γ, is forbidden or nearly so: its Kane energy 2|p|²/m is under 0.01 eV. The first transition at that point whose mean Kane energy is 1 eV or more lies 0.57 eV higher.", "Direct absorption that is under 1 per μm, but can still matter in a thick piece, begins at the least direct gap of 1.02 eV.", "Some polarisation reaches 1 per μm at 1.58 eV, and at 1.80 eV all of them do, a spread of 0.21 eV. The first polarisation lies along b and the last perpendicular to the bc plane, 90° apart.", "Up to 8 eV, the mean ε₂, smoothed by 0.1 eV, has peaks of 1.4 at 2.5 eV, 4.3 at 5.4 eV and 6.4 at 7.6 eV.", "Light of 589 nm lies above the direct gap, so the index there is the real part of a complex one, which we haven't tested and which can change fast with the wavelength. The mean index doesn't rise from 656 nm to 486, where it is 2.24 and 2.09, so it has no Abbe number.", "Sunlight (AM1.5G) offers 47.0 mA/cm² above the band gap of 1.02 eV, of which a film 500 nm thick on a mirror, with no reflection at its front, absorbs 25.4. With only the radiative loss of a perfect absorber with that gap, a film's efficiency would be 16.7%. That is as uncertain as the absorption near the edge.", "The shift exceeds the gap that it corrects, so the strength of the absorption near the edge is uncertain. If p, d or f levels of I form a band edge, spin–orbit coupling mixes them, which can brighten a weak or forbidden transition, though not one that parity forbids, and can shrink the spread between polarisations.", "Spin–orbit coupling, which is left out, narrows the least direct gap by 0.06 eV, and may move the onsets by as much.", "The remaining notes are on the crystal's structure and ground state.", "In r²SCAN+rVV10, a gap as narrow as this crystal's is often half the real one, or less."]}, "run_times": {"this_property": ["HSE06 single point with band energies (9 atoms, 48 k-points, bands at 4 k-points): 36 s on 16 vCPUs (Intel Xeon).", "r²SCAN+rVV10 single point with independent-particle optics (9 atoms, 105 k-points, 119 bands, k·p interpolation between the k-points): 95 s on 4 vCPUs (Intel Xeon).", "r²SCAN+rVV10 single point with independent-particle optics (9 atoms, 105 k-points, 1 k-point for the optics, 14 empty bands): 55 s on 4 vCPUs (Intel Xeon).", "Together these used 20 vCPU-minutes."]}}